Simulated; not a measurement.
{"formula": "Nb2CrIr9", "space_group": "P4/mmm", "property": "relaxed structure and formation energy", "method": {"name": "r²SCAN", "program": "dft", "known_error": "On magnetic metals in our tests, it missed measured formation enthalpies by 0.08 eV per atom and volumes by 2% on average. Its competing phases and elements may have used any of our builds. Put on one zero, their energies agreed within 0.13 meV per atom in nine of ten, but about one magnetic run in fifty ended in another state."}, "notes": ["A learned potential took the relaxation's first steps, and DFT finished it. No distortion of lower symmetry was looked for, except any that an order of spins or orbitals brings, so the crystal may be unstable against one.", "The values with spin–orbit coupling rest on a further run, with no atom moved and the spins started along c. All the others leave it out.", "The hull is built from a list of measured and predicted phases of these elements, in the same method. Most of those were relaxed by a learned potential and then loosely by DFT, which in a few left the potential's cell as it was.", "In our tests the cohesive energies of 22 transition metals missed by 0.4 eV per atom on average, and a compound carries its elements' errors in proportion.", "The states at the Fermi level are averaged over about 0.1 eV.", "A label such as Ir1 counts that element's sites, in the structure's order.", "The formation energy is relative to bcc Nb, antiferromagnetic bcc Cr and fcc Ir.", "Our list of phases has no other structure of this formula, so none was compared.", "r²SCAN puts the magnetic metals Cr, Fe and Co too low in energy beside many of their compounds, so one that has been made can seem unstable, most of all where that element is among its competing phases. In our tests, the formation energies of CoSb, Co₂P, Zr₂Co, HfCo₂, FeGe, FeSi and Cr₃Si lay about 0.1 to 0.2 eV per atom above measured ones, but those of Pt's alloys with Cr or Fe (CrPt₃, FePt, FePt₃ and Fe₃Pt) lay about as far below.", "r²SCAN can give a metal moments that are too large, or that the real one lacks, and can choose the wrong order."], "caution": "Some of these results are doubtful; see the notes after them.", "structure": {"cell": {"a": 3.873, "c": 11.603}, "sites": [["Nb", "2g", 0, 0, 0.3299], ["Cr", "1a", 0, 0, 0], ["Ir", "1c", 0.5, 0.5, 0], ["Ir", "2e", 0, 0.5, 0.5], ["Ir", "2h", 0.5, 0.5, 0.332], ["Ir", "4i", 0, 0.5, 0.1628]], "relaxed_in": "r²SCAN", "before_relaxation": {"source": "a calculated one from the Alexandria database", "space_group": "P4/mmm", "cell": {"a": 3.898, "c": 11.685}, "sites": [["Nb", "2g", 0, 0, 0.3302], ["Cr", "1a", 0, 0, 0], ["Ir", "1c", 0.5, 0.5, 0], ["Ir", "2e", 0, 0.5, 0.5], ["Ir", "2h", 0.5, 0.5, 0.3313], ["Ir", "4i", 0, 0.5, 0.1612]]}}, "values": {"formation_energy_eV_per_atom": -0.513, "energy_above_hull_meV_per_atom": 28, "cohesive_energy_eV_per_atom": 7.22, "band_gap_eV": 0.0, "states_at_fermi_level_per_eV_per_atom": 0.53, "unenhanced_sommerfeld_coefficient_mJ_per_K2_per_mol_of_atoms": 1.24, "density_g_per_cm3": 18.77, "volume_Å3_per_atom": 14.51, "magnetic_order": "ferromagnetic", "kind_of_order_is_decided_in_this_method": false, "net_moment_μB_per_formula_unit": 1.57, "formation_energy_with_spin_orbit_eV_per_atom": -0.509, "band_gap_with_spin_orbit_eV": 0.0, "states_at_fermi_level_with_spin_orbit_per_eV_per_atom": 0.56, "dimensions_of_bonding": 3, "is_polar": false, "nearest_neighbours_Å": {"Cr–Ir": 2.71, "Ir–Ir": 2.71, "Nb–Ir": 2.74}, "neighbours": {"Nb": "12 Ir (8 at 2.74 and 4 at 2.77 Å) [cuboctahedron]", "Cr": "12 Ir (8 at 2.71 and 4 at 2.74 Å) [cuboctahedron]", "Ir1": "8 Ir at 2.71 Å and 4 Cr at 2.74 Å [cuboctahedron]", "Ir2": "8 Ir (4 at 2.74 and 4 at 2.75 Å) and 4 Nb at 2.77 Å [cuboctahedron]", "Ir3": "4 Nb at 2.74 Å and 8 Ir (4 at 2.75 and 4 at 2.76 Å) [cuboctahedron]", "Ir4": "2 Cr at 2.71 Å, 8 Ir (2 at 2.71, 4 at 2.74 and 2 at 2.76 Å) and 2 Nb at 2.74 Å [cuboctahedron]"}, "shortest_distances_of_other_pairs_Å": {"Nb–Cr": 3.83, "Nb–Nb": 3.87, "Cr–Cr": 3.87}, "lowest_mixture_of_other_formulas": [{"formula": "NbIr3", "space_group": "P6_3/mmc", "share_of_atoms": 0.667, "formation_energy_eV_per_atom": -0.687, "structure_is_by_analogy": true}, {"formula": "CrIr3", "space_group": "Pm-3m", "share_of_atoms": 0.333, "formation_energy_eV_per_atom": -0.249, "structure_is_from": "the Materials Project"}], "energy_above_that_mixture_meV_per_atom": 28}, "notes_on_the_results": {"notes": ["The NbIr₃ in the mixture lies 9 meV per atom below a measured form, which is in space group Pm-3m (COD 1538111).", "The magnetic order is undecided, since the lowest states are too close to rank with confidence."]}, "run_times": {"relaxation_and_ground_state": ["The learned potential PET-OMat, first guess at the structure, which DFT may not use (12 atoms): 10 s on 4 vCPUs (AMD EPYC).", "r²SCAN single point, 7 runs (12 atoms): from 19 s (243 k-points, spin-polarised, light settings) to 53 s (256 k-points, spin-polarised, light settings) on 4 vCPUs (Intel Xeon), summing to 3.9 min.", "r²SCAN single point, 10 runs (spin-polarised): from 8 s (24 atoms, 100 k-points, light settings) to 2.3 min (48 atoms, 162 k-points) on 16 vCPUs, summing to 6.4 min.", "r²SCAN relaxation (12 atoms, 256 k-points, spin-polarised, 5 steps): 36 s on 16 vCPUs (Intel Xeon).", "r²SCAN single point with band energies (12 atoms, 648 k-points, bands at 126 k-points, spin-polarised): 31 s on 16 vCPUs (Intel Xeon).", "r²SCAN single point with density of states (12 atoms, 128 k-points, 1,024-point k-mesh for the density of states, spin-polarised): 44 s on 16 vCPUs (Intel Xeon).", "r²SCAN+SOC single point with density of states (12 atoms, 128 k-points, 1,024-point k-mesh for the density of states): 69 s on 16 vCPUs (Intel Xeon).", "Together these used 2.8 vCPU-hours."]}}